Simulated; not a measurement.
{"material": "VNi₂ on 4H-SiC(000-1)", "family": "contacts to silicon carbide", "design": {"semiconductor": "4H-SiC", "face": "(000-1)", "contact": "VNi2"}, "name": "VNi₂ on 4H-SiC(000-1)", "semiconductor": "4H-SiC", "semiconductor_face": "(000-1)", "contact": "VNi2", "contact_structure": "relaxed from COD 1523674", "contact_space_group": "Immm", "spin": "none, so any magnetic order is left out", "terminating_element": null, "segregated_element": null, "method": "Periodic cells of alternating semiconductor and contact, each with two interfaces and its own orientation of the contact, which takes the strain. The learned potential PET-MAD chose each cell's endings and arrangement. Our DFT code then relaxed all but the semiconductor's middle in r²SCAN (PAW, 480 eV). A barrier joins r²SCAN's Fermi level to the bulk's HSE06 band edges through the electrostatic potential in that middle, with spin–orbit coupling in the valence edge. It is the named face's, and the interface energy is the mean of that face's and the opposite one's. The interface energy is against the bulk semiconductor and the strained contact, whose strain energy is the learned potential's, at the chemical potentials given, which are in the middle of any range that is left free, and against the pure element for any added atoms. That with no reservoir has each cell at the potentials that favour it least, of those that the two crystals allow. A relaxation has settled once its forces are under 0.12 eV/Å and the next step promises under 0.03 eV, or once they are under 0.35 eV/Å and two steps have gained under 0.03 eV.", "check_against_measurements": {"summary": "This method failed its comparison with measurements on such contacts. Against 8 published barriers of cleanly laid or reacted contacts on bare 6H-SiC, it was 0.39 eV off (root mean square), and 0.18 eV too high on average. Seven more, on oxygen-covered 3C-SiC, were 0.71 eV too low. Over all 15, the difference between two contacts was 0.51 eV off, which is worse than the 0.41 eV of predicting none, and had the right sign in only 12 of 23 pairs that differ by 0.2 eV or more. Most compounds, and interface energies, are unchecked. The calculated gaps are 0.11 to 0.14 eV under the measured ones in Hara's thesis (Kyoto University). So these values are this method's, and aren't known to be a real contact's.", "properties": {}}, "notes": ["with one cell, the barrier is that of the arrangement found, and another search could give a different one", "on this polar face the barrier is rough, as the potential's slope in the semiconductor's middle is followed in a straight line to the face", "every interface is clean and at 0 K; the search lets the outer 3 to 4 Å of each crystal mix, which for a reactive metal can take up most or all of the contact, as that may be only 11 Å thick", "the search is short and can miss the lowest arrangement, and the barriers have no image lowering or band bending", "the k-mesh is shifted to leave out the zone's centre, so states at a band's very edge aren't sampled; a negative barrier means that the Fermi level lies in the band, and its size is rough", "VASP supplied the band edges' small steps from the k-mesh to the true extrema, and the spin–orbit shift", "the search could add or remove outer atoms, so the element that meets the contact needn't be the one that usually ends this face"], "electron_barrier_eV": 1.02, "hole_barrier_eV": 2.12, "hse06_band_gap_eV": 3.14, "interface_energy_J_per_m2": 1.28, "interface_energy_with_no_reservoir_J_per_m2": 1.86, "values_are": "means over the cells", "cells_without_a_result": 0, "barrier_standard_error_eV": 0.27, "barrier_standard_error_is": "from the 0.27 eV by which such a contact's cells usually scatter", "chemical_potentials_against_the_elements_eV": {"Si": -0.36, "C": -0.36, "V": -0.34, "Ni": -0.17}, "cells": [{"contact_face": "(010)", "contact_strains_percent": [6.5, 2.1], "area_angstrom2": 41.0, "formula": "C40Ni33Si46V14", "electron_barrier_eV": 1.02, "hole_barrier_eV": 2.12, "interface_energy_J_per_m2": 1.28, "rough_electron_barrier_at_the_opposite_face_eV": 1.44, "k_mesh": [6, 4, 1], "largest_force_eV_per_angstrom": 0.115, "relaxation_settled": true, "thickest_mixed_layer_angstrom": 0.3, "contact_atoms": 47, "contact_atoms_over_3.6_angstrom_from_the_semiconductors": 26, "structure_from_the_learned_potential": {"lattice_angstrom": [[4.614, 2.664, 0.0], [-6.152, 5.327, 0.0], [-0.553, -2.871, 35.309]], "species": ["V", "Ni", "V", "Ni", "Ni", "Ni", "Si", "Ni", "Ni", "V", "Ni", "Ni", "Si", "Si", "Si", "Si", "Si", "C", "C", "C", "C", "C", "Si", "Si", "Si", "Si", "Si", "C", "C", "C", "C", "C", "Si", "Si", "Si", "Si", "Si", "C", "C", "C", "C", "C", "Si", "Si", "Si", "Si", "Si", "C", "C", "C", "C", "C", "Si", "Si", "Si", "Si", "Si", "C", "C", "C", "C", "C", "Si", "Si", "Si", "Si", "Si", "C", "C", "C", "C", "C", "Si", "Si", "Si", "Si", "Si", "C", "C", "C", "C", "C", "Si", "Si", "Si", "Si", "Si", "C", "C", "C", "C", "C", "Si", "Si", "Si", "Si", "Si", "Ni", "Ni", "Ni", "Ni", "Ni", "V", "Ni", "Ni", "Ni", "V", "Ni", "V", "V", "V", "Ni", "Ni", "Ni", "Ni", "V", "V", "Ni", "Ni", "Ni", "Ni", "V", "V", "Ni", "Ni", "Ni", "Ni", "V", "V", "Ni", "Ni", "Ni", "Ni"], "cartesian_positions_angstrom": [[-5.027, 4.636, -14.102], [-1.473, 3.798, -14.102], [-2.816, 5.96, -14.083], [0.774, 5.068, -14.073], [-0.098, 1.587, -13.996], [2.015, 2.845, -13.986], [3.85, 2.592, -12.554], [-1.993, 2.024, -12.554], [-1.046, 5.618, -12.467], [0.17, 3.447, -12.35], [-3.276, 4.146, -12.362], [1.724, 1.082, -12.128], [0.004, 5.361, -10.443], [-1.58, 2.617, -10.438], [-3.055, 5.335, -10.424], [1.602, 2.682, -10.385], [4.582, 2.667, -10.324], [-0.002, 3.546, -9.857], [-4.612, 6.215, -9.783], [-3.073, 3.558, -9.774], [-1.538, 6.215, -9.747], [3.08, 3.562, -9.668], [0.002, 3.551, -7.916], [-3.078, 3.559, -7.88], [-4.607, 6.221, -7.872], [-1.536, 6.214, -7.859], [3.075, 3.558, -7.822], [-1.532, 4.431, -7.267], [1.522, 4.446, -7.256], [-4.614, 4.446, -7.254], [0.009, 1.788, -7.255], [-3.075, 7.099, -7.237], [0.005, 1.784, -5.352], [-4.613, 4.443, -5.353], [-3.076, 7.101, -5.344], [1.529, 4.444, -5.354], [-1.534, 4.437, -5.359], [1.536, 0.889, -4.719], [-3.075, 3.555, -4.725], [-1.536, 6.214, -4.724], [3.075, 3.556, -4.728], [-0.001, 3.554, -4.719], [1.538, 0.888, -2.832], [-3.076, 3.552, -2.832], [-1.538, 6.215, -2.832], [3.076, 3.552, -2.832], [0.0, 3.552, -2.832], [-3.076, 5.327, -2.209], [-1.538, 2.664, -2.209], [0.0, 5.327, -2.209], [0.0, 0.0, -2.209], [1.538, 2.664, -2.209], [-3.076, 5.327, -0.315], [-1.538, 2.664, -0.315], [0.0, 5.327, -0.315], [0.0, 0.0, -0.315], [1.538, 2.664, -0.315], [1.538, 0.888, 0.315], [-3.076, 3.552, 0.315], [-1.538, 6.215, 0.315], [3.076, 3.552, 0.315], [0.0, 3.552, 0.315], [1.538, 0.888, 2.203], [-3.076, 3.552, 2.203], [-1.538, 6.215, 2.203], [3.076, 3.552, 2.203], [0.0, 3.552, 2.203], [0.0, 1.776, 2.826], [-4.614, 4.44, 2.826], [-3.076, 7.103, 2.826], [1.538, 4.44, 2.826], [-1.538, 4.44, 2.826], [-0.0, 1.781, 4.73], [-4.613, 4.438, 4.706], [-3.08, 7.104, 4.708], [1.533, 4.434, 4.714], [-1.53, 4.437, 4.728], [1.542, 0.879, 5.351], [-3.076, 3.544, 5.331], [-1.542, 6.226, 5.344], [3.068, 3.551, 5.344], [0.011, 3.555, 5.409], [-3.08, 3.536, 7.198], [3.057, 3.551, 7.216], [-1.557, 6.239, 7.22], [-4.605, 6.183, 7.229], [0.015, 3.556, 7.336], [-3.044, 5.279, 7.84], [-1.555, 2.655, 7.853], [-0.03, 0.047, 7.86], [-0.024, 5.396, 7.884], [1.581, 2.598, 7.91], [-2.823, 4.974, 9.711], [-0.282, 5.862, 9.732], [-1.564, 2.706, 9.742], [-0.191, 0.364, 9.742], [1.873, 2.126, 9.773], [-4.592, 5.351, 11.007], [-2.323, 6.679, 11.05], [2.606, 3.62, 11.152], [0.197, 2.227, 11.148], [-3.276, 3.122, 11.197], [-1.014, 4.401, 11.431], [-0.516, 6.272, 12.851], [-2.834, 4.942, 12.863], [0.802, 3.986, 12.883], [2.054, 1.783, 12.902], [-1.531, 2.643, 12.938], [-0.239, 0.444, 12.938], [-1.018, 4.468, 14.566], [-3.337, 3.133, 14.542], [-2.296, 6.673, 14.552], [-4.62, 5.36, 14.572], [2.58, 3.529, 14.586], [0.276, 2.23, 14.565], [2.058, 1.787, 16.256], [-0.25, 0.455, 16.253], [0.764, 4.024, 16.238], [-1.538, 2.687, 16.229], [-0.507, 6.229, 16.24], [-2.805, 4.892, 16.227], [-1.031, 4.459, 17.895], [-3.326, 3.132, 17.888], [-2.312, 6.669, 17.919], [-4.597, 5.35, 17.913], [2.575, 3.548, 17.912], [0.27, 2.218, 17.909], [2.065, 1.767, 19.628], [-0.248, 0.455, 19.556], [0.762, 4.011, 19.558], [-1.546, 2.695, 19.563], [-0.502, 6.235, 19.574], [-2.812, 4.898, 19.632]]}, "structure_relaxed_in_r2scan": {"lattice_angstrom": [[4.614, 2.664, 0.0], [-6.152, 5.327, 0.0], [-0.7, -2.96, 35.337]], "species": ["V", "Ni", "V", "Ni", "Ni", "Ni", "Si", "Ni", "Ni", "V", "Ni", "Ni", "Si", "Si", "Si", "Si", "Si", "C", "C", "C", "C", "C", "Si", "Si", "Si", "Si", "Si", "C", "C", "C", "C", "C", "Si", "Si", "Si", "Si", "Si", "C", "C", "C", "C", "C", "Si", "Si", "Si", "Si", "Si", "C", "C", "C", "C", "C", "Si", "Si", "Si", "Si", "Si", "C", "C", "C", "C", "C", "Si", "Si", "Si", "Si", "Si", "C", "C", "C", "C", "C", "Si", "Si", "Si", "Si", "Si", "C", "C", "C", "C", "C", "Si", "Si", "Si", "Si", "Si", "C", "C", "C", "C", "C", "Si", "Si", "Si", "Si", "Si", "Ni", "Ni", "Ni", "Ni", "Ni", "V", "Ni", "Ni", "Ni", "V", "Ni", "V", "V", "V", "Ni", "Ni", "Ni", "Ni", "V", "V", "Ni", "Ni", "Ni", "Ni", "V", "V", "Ni", "Ni", "Ni", "Ni", "V", "V", "Ni", "Ni", "Ni", "Ni"], "cartesian_positions_angstrom": [[-4.894, 4.728, -14.178], [-1.297, 3.905, -14.187], [-2.636, 6.066, -14.152], [0.919, 5.139, -14.134], [0.048, 1.655, -14.074], [2.191, 2.946, -14.07], [4.013, 2.682, -12.565], [-1.835, 2.134, -12.638], [-0.81, 5.669, -12.556], [0.275, 3.463, -12.393], [-3.089, 4.296, -12.498], [1.91, 1.224, -12.295], [-0.054, 5.352, -10.429], [-1.626, 2.594, -10.461], [-3.109, 5.298, -10.432], [1.568, 2.623, -10.369], [4.528, 2.637, -10.311], [-0.038, 3.523, -9.874], [-4.657, 6.167, -9.757], [-3.117, 3.525, -9.758], [-1.598, 6.19, -9.726], [3.031, 3.536, -9.666], [-0.022, 3.535, -7.919], [-3.104, 3.538, -7.877], [-4.634, 6.195, -7.858], [-1.569, 6.194, -7.854], [3.044, 3.542, -7.827], [-1.556, 4.414, -7.259], [1.498, 4.428, -7.245], [-4.639, 4.422, -7.239], [-0.018, 1.772, -7.251], [-3.102, 7.085, -7.224], [-0.01, 1.776, -5.353], [-4.628, 4.431, -5.348], [-3.091, 7.092, -5.342], [1.514, 4.433, -5.352], [-1.548, 4.425, -5.358], [1.524, 0.88, -4.715], [-3.087, 3.546, -4.72], [-1.55, 6.204, -4.719], [3.064, 3.548, -4.723], [-0.013, 3.545, -4.714], [1.538, 0.888, -2.832], [-3.076, 3.552, -2.832], [-1.538, 6.215, -2.832], [3.076, 3.552, -2.832], [0.0, 3.552, -2.832], [-3.076, 5.327, -2.209], [-1.538, 2.664, -2.209], [0.0, 5.327, -2.209], [0.0, 0.0, -2.209], [1.538, 2.664, -2.209], [-3.076, 5.327, -0.315], [-1.538, 2.664, -0.315], [0.0, 5.327, -0.315], [0.0, 0.0, -0.315], [1.538, 2.664, -0.315], [1.538, 0.888, 0.315], [-3.076, 3.552, 0.315], [-1.538, 6.215, 0.315], [3.076, 3.552, 0.315], [0.0, 3.552, 0.315], [1.538, 0.888, 2.203], [-3.076, 3.552, 2.203], [-1.538, 6.215, 2.203], [3.076, 3.552, 2.203], [0.0, 3.552, 2.203], [0.0, 1.776, 2.826], [-4.614, 4.44, 2.826], [-3.076, 7.103, 2.826], [1.538, 4.44, 2.826], [-1.538, 4.44, 2.826], [-0.001, 1.78, 4.734], [-4.614, 4.438, 4.709], [-3.08, 7.106, 4.711], [1.532, 4.436, 4.716], [-1.531, 4.438, 4.731], [1.542, 0.879, 5.349], [-3.078, 3.544, 5.33], [-1.544, 6.228, 5.341], [3.064, 3.553, 5.342], [0.01, 3.556, 5.406], [-3.078, 3.545, 7.201], [3.058, 3.554, 7.221], [-1.555, 6.242, 7.219], [-4.605, 6.189, 7.233], [0.009, 3.557, 7.341], [-3.04, 5.284, 7.838], [-1.561, 2.657, 7.856], [-0.03, 0.05, 7.851], [-0.023, 5.402, 7.883], [1.579, 2.602, 7.919], [-2.844, 4.994, 9.708], [-0.253, 5.832, 9.735], [-1.551, 2.691, 9.738], [-0.191, 0.339, 9.732], [1.854, 2.154, 9.787], [-4.595, 5.371, 11.006], [-2.299, 6.663, 11.054], [2.633, 3.62, 11.171], [0.176, 2.22, 11.161], [-3.234, 3.15, 11.188], [-0.987, 4.403, 11.436], [-0.519, 6.275, 12.854], [-2.828, 4.953, 12.873], [0.811, 3.981, 12.892], [2.063, 1.776, 12.899], [-1.535, 2.639, 12.957], [-0.228, 0.447, 12.949], [-1.016, 4.471, 14.551], [-3.334, 3.13, 14.554], [-2.294, 6.674, 14.557], [-4.602, 5.351, 14.581], [2.58, 3.53, 14.591], [0.284, 2.228, 14.56], [2.066, 1.787, 16.239], [-0.241, 0.453, 16.233], [0.768, 4.025, 16.223], [-1.53, 2.69, 16.216], [-0.5, 6.227, 16.227], [-2.798, 4.893, 16.223], [-1.019, 4.461, 17.883], [-3.318, 3.128, 17.873], [-2.302, 6.674, 17.893], [-4.6, 5.347, 17.884], [2.578, 3.553, 17.879], [0.286, 2.226, 17.879], [2.065, 1.781, 19.586], [-0.235, 0.455, 19.52], [0.776, 4.011, 19.539], [-1.525, 2.698, 19.513], [-0.492, 6.225, 19.552], [-2.819, 4.907, 19.577]]}}], "notes_on_the_results": {"notes": ["the search could add or remove atoms at the chemical potentials given, as if from a reservoir, and the interface energy includes what that gained; had the two crystals been their only source, with pure elements left over, the same cells would give 1.86 J/m², or less if those elements reacted in turn"]}, "run_times": ["structure search with the learned potential PET-MAD, 6 runs (133 to 238 atoms): 862 to 1,586 s each on 16 vCPUs (AMD EPYC).", "r²SCAN relaxation in our DFT code (133 atoms): 178 s on 16 vCPUs (AMD EPYC).", "r²SCAN single point in our DFT code (133 atoms): 1,090 s on 16 vCPUs (AMD EPYC)."]}